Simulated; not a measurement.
{"material": "amorphous SiO₂/largely crystalline HfO₂ with an oxide layer of 50% Al and 50% B", "family": "dipole layers between amorphous silica and largely crystalline hafnia", "design": {"dopant": "Al", "codopant": "B", "share": 50}, "added_cations_1e14_per_cm2": {"Al": 3.63, "B": 3.63}, "method": "Learned potentials made this structure. NEP89 quenched the two films, and PET-MAD relaxed them, and then, with every mass set to 25 u, melted the middle of the stack at 5000 K, held it at 3200 K for 4.5 ps, cooled it to 1400 K in 9 ps and then to 100 K, and relaxed it. r²SCAN at 500 eV (PAW, Γ point, dipole correction) then relaxed it for up to 12 steps, towards 0.12 eV/Å. Atoms tagged 0 stayed where the potentials put them, and those tagged 2 moved as one body. The undoped stacks' and crystalline oxides' values were calculated beforehand in the DFT code, with the same PAW files. A threshold shift is the vacuum step of a blank, which is the same stack with a layer of HfO₂, less this stack's.", "check_against_measurements": "This method missed its check: for six elements, differences between mean shifts were 0.32 V off, where 0.25 was allowed and predicting no change gives 0.44. That supports a large change's direction, and not its size. The other quantities are unchecked. Measured with Al alone, in other stacks: +40 mV for each 10¹⁴/cm² (Suarez-Segovia et al., IEEE Electron Device Letters), and +0.12 V for 0.56 nm of its oxide (Zheng et al., IEEE Transactions on Electron Devices, 2022). No measured shift was compared for B.", "limits": "There is no silicon channel, gate metal or fixed charge, and the layer was put at the interface by hand. The potentials have no explicit long-range electrostatics. PET-MAD's energies favour large dipoles more than r²SCAN's do, so it probably exaggerates differences between layers. The slab's free faces can set its gap. The melt's height is fixed by an assumed volume for each oxide, which the added thickness mostly repeats.", "note": "This is one small glass. Its step scatters from glass to glass by 0.6 to 1.2 V, depending on the layer, so only the mean of many is a prediction. A state's shares are as the DFT code divides it among the atoms, and another division would give other shares.", "zero_of_the_shifts": "The blank only adds HfO₂ to HfO₂, which should shift nothing, yet its vacuum step lies 0.26 ± 0.05 V from that of the stack with no layer, for an unknown cause. So the zero of these shifts is unsure by about that much, and those from the blank were mostly more negative than the measured ones.", "threshold_shift_of_all_cells_V": {"mean": 0.003, "standard_error": 0.094, "cells": 128, "mean_from_the_stack_with_no_layer": 0.268}, "r2SCAN": {"vacuum_step_hafnia_less_silica_eV": -2.518, "slab_gap_eV": 3.648, "highest_filled_state_shares": {"O": 0.95, "Si": 0.0, "Hf": 0.04, "B": 0.01, "Al": 0.0}, "lowest_empty_state_shares": {"O": 0.42, "Si": 0.0, "Hf": 0.58, "B": 0.0, "Al": 0.0}, "threshold_shift_V": 0.741, "largest_force_left_eV_per_angstrom": 0.09, "dopants": {"Al": {"effective_coordination_number": 4.23, "oxygen_bond_angstrom": 1.813, "share_of_its_oxygens_on_Si": 0.47, "share_of_its_oxygens_on_Hf": 0.71}, "B": {"effective_coordination_number": 3.2, "oxygen_bond_angstrom": 1.394, "share_of_its_oxygens_on_Si": 0.23, "share_of_its_oxygens_on_Hf": 0.69}}, "Si_O_Si_bridges": 40, "oxygens_on_one_Si": 16, "O_O_bonds": 0}, "structure_from_the_learned_potentials": {"cell_angstrom": [10.5, 10.5, 29.0], "elements": "O O Si O Si Si Si O O O O Si O O O O O O O Si O Si O Si O Si Si O O Si O Si O O O O O Si O O Si O Si Si O O Si O O O O Si Si O O O Si O Si O O O O O O O O Si O Si Si O O O O O Hf O O Hf Hf Hf O O Hf O O O O O Hf O O Hf Hf Hf Hf O O O O O Hf O Hf O O O Hf O O O O O O O Hf Hf Hf Hf Hf O Hf Hf O O O O O O Hf O O Hf O O O Hf O O Hf O O O B O O Al B O Al B B O O O Al O O O O O Al O", "tags": "10101110010010010110101010010010010000111011101000000100111001110110001011212111111121122221121212111121122121122222111111212111111121111221111111111111111111111111", "positions_angstrom": [[3.648, 1.456, 10.085], [4.858, 1.587, 7.672], [4.971, 6.9, 9.549], [4.294, 5.002, 6.75], [9.14, 1.553, 14.064], [3.205, 9.933, 13.033], [6.518, 6.652, 13.151], [9.667, 4.363, 6.154], [8.791, 8.791, 8.298], [2.225, 8.92, 12.247], [9.619, 6.216, 7.818], [8.195, 3.984, 6.775], [4.152, 5.866, 10.473], [8.882, 0.385, 5.203], [7.023, 5.058, 6.419], [10.348, 3.033, 10.196], [2.601, 3.229, 5.938], [4.708, 9.737, 12.407], [7.832, 2.513, 10.644], [2.325, 1.642, 6.039], [4.077, 2.967, 16.712], [7.65, 1.052, 6.049], [7.663, 5.927, 14.023], [9.894, 7.629, 8.554], [6.892, 8.112, 12.533], [5.708, 5.776, 7.007], [1.197, 8.036, 6.278], [0.405, 3.967, 12.71], [0.794, 8.129, 7.876], [0.125, 5.529, 6.724], [5.599, 8.173, 10.341], [8.999, 10.402, 8.304], [2.305, 1.253, 7.642], [3.692, 4.8, 12.857], [0.942, 1.291, 5.297], [7.701, 0.554, 7.601], [5.988, 5.991, 8.594], [3.509, 1.893, 8.549], [6.89, 10.426, 11.156], [10.449, 6.629, 12.592], [4.693, 4.855, 11.615], [0.524, 9.231, 5.426], [5.995, 9.138, 11.61], [2.768, 9.947, 15.984], [8.833, 1.028, 12.554], [8.339, 3.732, 8.372], [0.94, 3.769, 11.175], [3.242, 3.494, 8.559], [4.696, 9.592, 7.115], [5.389, 7.23, 6.345], [7.774, 2.646, 5.996], [4.857, 0.524, 6.414], [4.173, 8.086, 7.023], [8.901, 5.089, 10.717], [3.883, 7.493, 8.516], [3.593, 0.827, 5.43], [8.82, 3.616, 9.948], [3.817, 5.892, 16.649], [10.17, 6.106, 11.046], [1.544, 5.079, 7.384], [6.196, 0.616, 5.516], [10.373, 7.057, 15.693], [0.127, 9.114, 14.004], [10.002, 7.436, 10.15], [0.556, 6.672, 5.658], [9.105, 0.384, 9.856], [1.021, 5.298, 10.603], [10.387, 0.167, 5.783], [2.803, 8.039, 6.162], [2.924, 4.26, 7.154], [8.154, 0.954, 11.07], [10.269, 0.291, 7.394], [4.886, 2.735, 20.736], [8.446, 0.844, 20.898], [6.036, 4.456, 21.973], [2.787, 0.997, 13.262], [1.761, 6.203, 22.95], [5.038, 6.259, 20.379], [6.123, 5.515, 12.024], [2.533, 4.423, 17.299], [7.774, 7.69, 17.752], [9.685, 8.967, 15.663], [0.169, 1.879, 14.324], [8.638, 7.689, 20.958], [9.446, 0.954, 22.728], [9.297, 2.265, 18.598], [7.357, 9.392, 19.395], [6.034, 0.956, 21.98], [8.232, 2.704, 23.074], [3.09, 7.954, 22.911], [6.924, 6.209, 21.355], [7.893, 8.206, 15.884], [0.543, 7.597, 19.598], [1.761, 9.7, 22.954], [3.946, 7.932, 21.059], [6.924, 2.705, 21.355], [0.71, 2.55, 19.624], [8.23, 6.198, 23.07], [7.302, 6.354, 19.355], [3.709, 4.731, 18.946], [0.441, 0.402, 19.362], [9.439, 9.148, 17.796], [9.448, 4.454, 22.715], [6.682, 5.808, 16.946], [5.134, 6.189, 18.184], [3.086, 0.952, 22.901], [0.009, 2.696, 22.012], [3.365, 8.129, 19.107], [6.924, 9.706, 21.358], [8.556, 4.666, 20.961], [2.664, 6.224, 21.178], [8.229, 9.7, 23.081], [0.008, 6.202, 22.014], [0.008, 9.7, 22.023], [6.033, 7.956, 21.982], [0.721, 4.449, 23.788], [4.016, 4.547, 21.029], [4.017, 0.986, 21.066], [7.542, 4.623, 15.485], [0.536, 5.169, 14.268], [3.8, 5.705, 14.567], [7.687, 3.082, 17.062], [9.446, 7.954, 22.724], [9.746, 6.1, 19.789], [3.088, 4.456, 22.9], [1.66, 9.258, 16.955], [7.137, 0.553, 17.605], [2.52, 9.695, 21.021], [7.176, 2.96, 19.395], [2.082, 3.87, 15.033], [5.456, 10.029, 18.351], [3.905, 0.904, 18.971], [0.721, 0.954, 23.797], [8.899, 0.218, 18.897], [4.119, 10.299, 16.846], [0.411, 4.47, 19.637], [9.337, 6.277, 17.772], [1.76, 2.701, 22.948], [0.72, 7.949, 23.795], [5.062, 9.747, 20.424], [1.584, 9.072, 19.036], [2.304, 1.052, 15.908], [1.93, 2.577, 18.07], [2.339, 2.573, 20.972], [5.098, 2.937, 15.748], [4.721, 3.306, 11.093], [5.425, 4.126, 15.126], [7.389, 1.538, 16.045], [3.576, 2.596, 10.876], [3.146, 9.284, 14.592], [1.88, 2.014, 14.412], [10.203, 5.995, 16.624], [8.026, 2.858, 18.365], [5.732, 1.772, 15.568], [5.705, 8.112, 17.833], [2.003, 6.598, 14.129], [3.293, 1.532, 17.413], [5.204, 6.908, 14.083], [9.586, 4.875, 15.716], [0.968, 5.476, 17.04], [2.336, 3.012, 11.257], [8.659, 0.456, 15.268], [1.114, 7.958, 13.179], [8.09, 2.73, 14.582]]}, "structure_after_r2SCAN": {"cell_angstrom": [10.5, 10.5, 29.0], "elements": "O O Si O Si Si Si O O O O Si O O O O O O O Si O Si O Si O Si Si O O Si O Si O O O O O Si O O Si O Si Si O O Si O O O O Si Si O O O Si O Si O O O O O O O O Si O Si Si O O O O O Hf O O Hf Hf Hf O O Hf O O O O O Hf O O Hf Hf Hf Hf O O O O O Hf O Hf O O O Hf O O O O O O O Hf Hf Hf Hf Hf O Hf Hf O O O O O O Hf O O Hf O O O Hf O O Hf O O O B O O Al B O Al B B O O O Al O O O O O Al O", "tags": "10101110010010010110101010010010010000111011101000000100111001110110001011212111111121122221121212111121122121122222111111212111111121111221111111111111111111111111", "positions_angstrom": [[3.611, 1.391, 10.066], [4.858, 1.587, 7.672], [4.954, 6.866, 9.536], [4.294, 5.002, 6.75], [9.097, 1.32, 14.026], [3.167, 9.739, 12.948], [6.506, 6.508, 13.123], [9.667, 4.363, 6.154], [8.791, 8.791, 8.298], [2.215, 8.713, 12.145], [9.619, 6.216, 7.818], [8.195, 3.984, 6.775], [4.109, 5.827, 10.435], [8.882, 0.385, 5.203], [7.023, 5.058, 6.419], [10.333, 2.96, 10.123], [2.601, 3.229, 5.938], [4.699, 9.598, 12.402], [7.825, 2.445, 10.655], [2.325, 1.642, 6.039], [3.972, 2.626, 16.59], [7.65, 1.052, 6.049], [7.623, 5.689, 13.956], [9.894, 7.629, 8.554], [6.882, 7.992, 12.555], [5.708, 5.776, 7.007], [1.197, 8.036, 6.278], [0.34, 3.814, 12.649], [0.794, 8.129, 7.876], [0.125, 5.529, 6.724], [5.624, 8.097, 10.343], [8.999, 10.402, 8.304], [2.305, 1.253, 7.642], [3.669, 4.692, 12.777], [0.942, 1.291, 5.297], [7.701, 0.554, 7.601], [5.988, 5.991, 8.594], [3.509, 1.893, 8.549], [6.876, 10.336, 11.164], [10.436, 6.493, 12.577], [4.665, 4.788, 11.535], [0.524, 9.231, 5.426], [6.007, 9.034, 11.617], [2.617, 9.645, 15.866], [8.854, 0.852, 12.503], [8.339, 3.732, 8.372], [0.913, 3.671, 11.123], [3.242, 3.494, 8.559], [4.696, 9.592, 7.115], [5.389, 7.23, 6.345], [7.774, 2.646, 5.996], [4.857, 0.524, 6.414], [4.173, 8.086, 7.023], [8.888, 5.014, 10.714], [3.883, 7.493, 8.516], [3.593, 0.827, 5.43], [8.802, 3.55, 9.932], [3.721, 5.554, 16.587], [10.159, 6.028, 11.012], [1.544, 5.079, 7.384], [6.196, 0.616, 5.516], [10.255, 6.74, 15.592], [0.195, 8.917, 14.027], [10.004, 7.379, 10.148], [0.556, 6.672, 5.658], [9.109, 0.347, 9.854], [1.006, 5.21, 10.581], [10.387, 0.167, 5.783], [2.803, 8.039, 6.162], [2.924, 4.26, 7.154], [8.133, 0.873, 11.047], [10.269, 0.291, 7.394], [4.733, 2.329, 20.628], [8.282, 0.451, 20.784], [5.872, 4.052, 21.847], [2.719, 0.789, 13.204], [1.597, 5.798, 22.824], [4.872, 5.866, 20.284], [6.099, 5.431, 11.95], [2.412, 4.092, 17.159], [7.628, 7.347, 17.596], [9.632, 8.672, 15.594], [0.098, 1.717, 14.311], [8.461, 7.289, 20.832], [9.282, 0.549, 22.602], [9.148, 1.9, 18.47], [7.22, 9.034, 19.266], [5.871, 0.551, 21.854], [8.068, 2.299, 22.948], [2.927, 7.55, 22.785], [6.76, 5.804, 21.229], [7.798, 7.941, 15.778], [0.382, 7.226, 19.52], [1.598, 9.295, 22.827], [3.773, 7.529, 20.932], [6.761, 2.3, 21.229], [0.576, 2.171, 19.493], [8.066, 5.794, 22.944], [7.11, 5.957, 19.222], [3.61, 4.327, 18.829], [0.286, 0.046, 19.272], [9.35, 8.802, 17.703], [9.284, 4.05, 22.589], [6.584, 5.509, 16.806], [5.041, 5.803, 18.112], [2.923, 0.547, 22.775], [-0.154, 2.291, 21.885], [3.169, 7.731, 18.993], [6.761, 9.301, 21.232], [8.383, 4.272, 20.838], [2.494, 5.819, 21.055], [8.066, 9.295, 22.955], [-0.155, 5.797, 21.888], [-0.155, 9.295, 21.897], [5.87, 7.551, 21.856], [0.558, 4.044, 23.662], [3.856, 4.139, 20.904], [3.864, 0.585, 20.95], [7.443, 4.322, 15.356], [0.476, 4.986, 14.214], [3.788, 5.503, 14.51], [7.538, 2.758, 16.957], [9.283, 7.55, 22.597], [9.592, 5.715, 19.67], [2.925, 4.051, 22.774], [1.509, 8.934, 16.825], [6.999, 0.195, 17.464], [2.346, 9.3, 20.896], [7.016, 2.543, 19.275], [2.029, 3.617, 14.962], [5.318, 9.672, 18.215], [3.774, 0.547, 18.859], [0.557, 0.55, 23.671], [8.751, -0.134, 18.777], [3.977, 9.962, 16.735], [0.235, 4.086, 19.536], [9.2, 5.949, 17.667], [1.596, 2.296, 22.822], [0.556, 7.544, 23.669], [4.904, 9.344, 20.288], [1.41, 8.695, 18.919], [2.169, 0.747, 15.824], [1.814, 2.248, 17.966], [2.187, 2.181, 20.853], [4.99, 2.616, 15.62], [4.703, 3.243, 11.014], [5.326, 3.818, 15.021], [7.264, 1.22, 15.923], [3.55, 2.528, 10.849], [3.071, 9.022, 14.481], [1.809, 1.786, 14.353], [10.072, 5.66, 16.529], [7.877, 2.486, 18.247], [5.617, 1.448, 15.415], [5.55, 7.748, 17.748], [1.98, 6.389, 14.116], [3.178, 1.208, 17.312], [5.2, 6.714, 14.082], [9.485, 4.562, 15.628], [0.85, 5.171, 16.951], [2.314, 2.929, 11.254], [8.62, 0.191, 15.2], [1.156, 7.768, 13.154], [7.976, 2.44, 14.496]]}, "run_times": ["melt and quench of 2 cells with the learned potential PET-MAD, 64 runs (164 atoms): 2,103 to 6,297 s each on 4 vCPUs (AMD EPYC, Intel Xeon).", "r²SCAN relaxation, 128 runs (164 atoms): 118 to 925 s each on 16 vCPUs (AMD EPYC, Intel Xeon).", "HSE06 single point, 4 runs (164 atoms): 369 to 558 s each on 16 vCPUs (AMD EPYC)."]}